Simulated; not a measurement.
{"formula": "La2Ag3InGa4", "space_group": "P-4m2", "property": "surface energy and work function", "of": {"face": "(1 0 0)", "terminations": ["LaAg2Ga2, with LaAgInGa2 at 2.21 Å beneath it as cut", "LaAgInGa2, with LaAg2Ga2 at 2.21 Å beneath it as cut"]}, "method": {"name": "r²SCAN on a slab", "program": "dft", "known_error": "In our r²SCAN tests, work functions were 0.2 eV too low on average and up to 0.7 (37 faces of 16 crystals), and five elements' mean surface energies within 21% of measurement; compounds' are untested."}, "notes": ["The surface stress is rough: in our test on one face of a metal, it went from 0.8 to 1.9 N/m with the mesh and the thickness.", "The cut breaks 12.3 La–Ga (3.37 to 3.46 Å), 10.2 La–Ag (3.38 to 3.61 Å), 6.1 Ag–Ga (2.61 to 2.74 Å), 4.1 Ag–In (3.13 Å), 4.1 Ga–Ga (3.13 Å), 2.0 In–Ga (2.74 Å) and 2.0 La–In (3.61 Å) bonds per nm², for the two new faces together.", "The slab's two sides differ, so its energy and stress are their means, and any pair of numbers is in the order of the terminations.", "The slab is bare and stoichiometric. A learned potential (PET-OMat) chose its cut and starting positions, from which r²SCAN relaxed it, with its middle held. A reconstruction may have been missed, and no other thickness was tried."], "structure": {"cell": {"a": 4.429, "c": 11.021}, "sites": [["La", "2g", 0, 0.5, 0.2584], ["Ag", "1a", 0, 0, 0], ["Ag", "2g", 0, 0.5, 0.6258], ["In", "1b", 0.5, 0.5, 0], ["Ga", "1c", 0.5, 0.5, 0.5], ["Ga", "1d", 0, 0, 0.5], ["Ga", "2g", 0, 0.5, 0.8543]], "relaxed_in": "r²SCAN", "starting_structure": "a calculated one from the Alexandria database", "slab": {"atoms": 30, "thickness_A": 13.3, "surface_cell": {"a": 4.43, "b": 11.02, "gamma": 90.0}}}, "values": {"mean_surface_energy_J_per_m2": 1.08, "work_function_eV": [3.85, 4.05], "mean_tensile_surface_stress_averaged_over_directions_N_per_m": 1.6, "outer_atoms_move_out_from_slab_middle_A": [{"La": -0.13, "Ag": {"least": -0.18, "greatest": 0.14}, "Ga": 0.13}, {"La": -0.1, "Ag": 0.06, "In": 0.26, "Ga": {"least": -0.15, "greatest": 0.08}}]}, "ground_state": {"method": "r²SCAN", "program": "dft", "energy_above_hull_meV_per_atom": 42, "magnetic_order": "none"}, "run_times": {"this_property": ["The learned potential PET-OMat, first guess at the structure, which DFT may not use (10 atoms): 10 s on 4 vCPUs (AMD EPYC).", "The learned potential PET-OMat, screening and relaxations of candidate slabs, 3 runs (at most 112 atoms): from 25 s (1 face) to 3.6 min (13 faces) on 16 vCPUs (Intel Xeon), summing to 4.5 min.", "r²SCAN relaxation in a fixed cell, 4 runs (cell with vacuum): from 25 s (10 atoms, 81 k-points, 4 steps) to 2.4 min (40 atoms, 18 k-points, 5 steps) on 16 vCPUs (Intel Xeon), summing to 4.7 min.", "r²SCAN single point, 7 runs: from 22 s (10 atoms, 1,014 k-points) to 2.6 min (40 atoms, 45 k-points, cell with vacuum) on 16 vCPUs (Intel Xeon), summing to 9.2 min.", "r²SCAN single point (10 atoms, 169 k-points, cell with vacuum): 69 s on 4 vCPUs (Intel Xeon).", "Together these used 5.0 vCPU-hours.", "These runs were for 4 cuts of its faces together."]}}